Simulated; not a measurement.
{"formula": "Na8As2Se", "space_group": "C2/m", "property": "refractive index and optical absorption", "method": {"name": "r²SCAN+rVV10 by independent particles, moved to HSE06's gap, without excitons, local fields, phonons or spin–orbit coupling", "program": "dft", "known_error": "In our tests on 54 crystals with direct gaps over 1.2 eV, it missed the refractive index measured below the gap by 3% on average, while Abbe numbers were about a quarter too high, and absorption near the edge was often only half the measured."}, "caution": "Some of these results are doubtful; see the notes after them.", "structure": {"cell": {"a": 17.095, "b": 4.902, "c": 6.898, "beta": 113.21}, "sites": [["Na", "4i", 0.1038, 0, 0.4379], ["Na", "4i", 0.1668, 0, 0.9439], ["Na", "4i", 0.2892, 0, 0.7003], ["Na", "4i", 0.4847, 0, 0.2357], ["As", "4i", 0.3317, 0, 0.3266], ["Se", "2a", 0, 0, 0]], "relaxed_in": "r²SCAN+rVV10", "starting_structure": "a calculated one from the Alexandria database"}, "values": {"refractive_index_at_long_wavelengths": 2.55, "electronic_permittivity": 6.48, "refractive_index_at_589_nm": 2.82, "refractive_index_at_589_nm_by_polarisation": {"along b": 2.69, "at 5° from c": 2.81, "nearly perpendicular to the bc plane": 2.94}, "birefringence_at_long_wavelengths": 0.079, "birefringence_at_589_nm": 0.255, "abbe_number": null, "onset_of_direct_absorption_at_1_per_μm_eV": 1.1, "onset_above_band_gap_eV": 0.29, "onset_of_direct_absorption_at_10_per_μm_eV": 2.3, "direct_absorption_at_589_nm_per_μm": 8.2, "efficiency_of_an_ideal_solar_cell_0.5_μm_thick_by_direct_absorption_percent": 22.4}, "ground_state": {"method": "r²SCAN+rVV10", "program": "dft", "energy_above_hull_meV_per_atom": 27, "magnetic_order": "none"}, "notes_on_the_results": {"notes": ["Every transition is moved up by 0.14 eV, which makes the least direct gap 0.86 eV, as in HSE06. The band gap in HSE06 is 0.81 eV, and without phonons nothing is absorbed between the two.", "The transition across r²SCAN+rVV10's least direct gap, at Γ, is allowed: its Kane energy 2|p|²/m is 1.56 eV, as a mean over polarisations.", "Some polarisation reaches 1 per μm at 0.89 eV, and at 1.24 eV all of them do, a spread of 0.35 eV. The first polarisation lies along b and the last at 38° from a, 90° apart.", "Up to 8 eV, the mean ε₂, smoothed by 0.1 eV, has peaks of 9.1 at 3.3 eV and 6.4 at 4.9 eV.", "Light of 589 nm lies above the direct gap, so the index there is the real part of a complex one, which we haven't tested and which can change fast with the wavelength. The mean index rises by 0.2738 from 656 to 486 nm, for an Abbe number of 6.6, which doesn't count, since the crystal absorbs at or near those wavelengths.", "Sunlight (AM1.5G) offers 53.9 mA/cm² above the band gap of 0.81 eV, of which a film 500 nm thick on a mirror, with no reflection at its front, absorbs 46.5 by direct transitions. With only the radiative loss of a perfect absorber with that gap, a film's efficiency would be 22.4%.", "The onsets share the error of HSE06's gap. In our tests on 27 semiconductors to which it gave under 1 eV, HSE06 missed the measured gap by 0.2 eV on average.", "The remaining notes are on the crystal's structure and ground state.", "At its size, the gap in r²SCAN+rVV10 is typically 20 to 40% too narrow, by our tests, and can be under half the real one."]}, "run_times": {"this_property": ["HSE06 single point (11 atoms, 72 k-points): 41 s on 16 vCPUs (Intel Xeon).", "r²SCAN+rVV10 single point with independent-particle optics (11 atoms, 135 k-points, 109 bands, k·p interpolation between the k-points): 19 s on 16 vCPUs (Intel Xeon).", "r²SCAN+rVV10 single point with independent-particle optics (11 atoms, 135 k-points, 1 k-point for the optics, 17 empty bands): 20 s on 16 vCPUs (Intel Xeon).", "Together these used 21 vCPU-minutes."]}}